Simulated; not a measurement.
{"formula": "BaF2", "space_group": "Fm-3m", "property": "the electronic and static permittivities, Born charges and optical vibrations at Γ", "method": {"name": "a repeat of the dielectric response, starting from the crystal as relaxed in r²SCAN", "program": "VASP 6.6.1", "run_in": "r²SCAN", "the_first_calculation_was_run_in": "r²SCAN", "as_run": ["VASP calculated the response to a field from finite fields, and the vibrations at Γ from displacements in r²SCAN, for the crystal as our DFT code relaxed it."], "by_quantity": ["birefringence: r²SCAN, of the electrons alone, at long wavelengths; in size", "refractive index: r²SCAN, of the electrons alone, at long wavelengths"], "the_first_calculation_in_general": "Perturbation theory gives the electronic permittivity and, except in most magnets, the Born charges. Where it can't take the ground state's functional, another stands in. Harmonic vibrations give the ions' part. Against measurements, r²SCAN's electronic permittivity was typically 5% off (HSE06's 2%), at worst 31% high or 66% low, and the top frequency 3%. Across 120 crystals, r²SCAN's static permittivity was typically 4% off below 20, and 21% above. Our DFT code gives the electrons' response and force constants. A repeat uses VASP. Our own scripts take slopes where runs give only forces or Berry phases, impose symmetry and sum rules, find the modes, and apply Gonze and Lee's formulas.", "caveats": ["VASP's response to a field is on a fixed k-mesh, and unlike our DFT code's has no test of its own error."]}, "notes": ["VASP calculated the response to a field from finite fields, and the vibrations at Γ from displacements in r²SCAN, for the crystal as our DFT code relaxed it.", "VASP's response to a field is on a fixed k-mesh, and unlike our DFT code's has no test of its own error. We set its finite fields up to 2.5 times as strong as those from which VASP warns of tunnelling."], "values": {"electronic_permittivity": 2.27, "static_permittivity": 7.7, "refractive_index": 1.507, "birefringence": 0, "lowest_optical_vibration_at_Γ_in_cm⁻¹": 184, "highest_vibration_at_Γ_without_the_longitudinal_shift_in_cm⁻¹": 242, "highest_vibration_at_Γ_with_the_longitudinal_shift_in_cm⁻¹": 340}, "structure": {"cell": {"a": 6.195}, "sites": [["Ba", "4a", 0, 0, 0], ["F", "8c", 0.25, 0.25, 0.25]], "relaxed_in": "r²SCAN", "starting_structure": "a measured one from the Crystallography Open Database"}, "notes_on_the_results": {"notes": ["Electronic permittivity ε∞, with the ions held: 2.27. Well below the gap and above the vibrations, the mean gives a refractive index of 1.507.", "Born charges in e, as means over directions: Ba +2.58, F −1.29.", "Static permittivity, with the ions free and the cell held: 7.70. The ions' part comes from the vibration at 184 cm⁻¹, whose kinetic energy is 78% F and 22% Ba.", "Optical vibrations at Γ, without the longitudinal shift, in cm⁻¹: 184* (×3), 242 (×3). Those marked * are infrared-active. The lowest one's kinetic energy is 78% F and 22% Ba, and the highest one's 100% F. With the field that a long polar wave brings, the highest frequency in any direction is 340 cm⁻¹, and that vibration's kinetic energy is 78% F and 22% Ba."]}, "run_times": {"this_calculation": ["VASP, r²SCAN finite-field permittivity and Born charges with their ground state (3 atoms, 5×5×5 k-mesh): 7.8 min on 16 vCPUs (AMD EPYC).", "VASP, r²SCAN forces in one displaced cell for Γ phonons, 2 runs (3 atoms, 6×6×6 k-mesh): 31 s each on 16 vCPUs (AMD EPYC).", "Together these used 2.3 vCPU-hours."]}}